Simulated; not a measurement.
{"formula": "BaBi2Mo4O16", "space_group": "C2/c", "property": "refractive index and optical absorption", "method": {"name": "r²SCAN with spin–orbit coupling, by independent particles, with the shift that would give HSE06's gap without the coupling, and without excitons, local fields or phonons", "program": "dft", "known_error": "In our tests it missed 15 measured gaps of compounds of Tl, Pb or Bi by 0.4 eV on average, mostly too low, and eight refractive indices were 4% too high."}, "notes": ["Each transition is smeared by 0.1 eV, which limits how well an onset is placed.", "The onsets share the error of HSE06's gap. In our tests on 35 oxides of early transition metals to which it gave over 4 eV, HSE06's gap was always wider than the measured one, mostly an edge of absorption, by 1.0 eV on average.", "The remaining notes are on the crystal's structure and ground state.", "With spin–orbit coupling a gap in r²SCAN is usually too narrow, so it needn't be nearer the real one than the gap without."], "caution": "The crystal's structure or ground state is in some doubt; see the notes after the results.", "values": {"refractive_index_at_long_wavelengths": 2.23, "electronic_permittivity": 4.99, "refractive_index_at_589_nm": 2.32, "refractive_index_at_589_nm_by_polarisation": {"along b": 2.3, "at 20° from c": 2.31, "at 21° from a": 2.36}, "birefringence_at_long_wavelengths": 0.039, "birefringence_at_589_nm": 0.053, "abbe_number": 18, "onset_of_direct_absorption_at_1_per_μm_eV": 3.8, "onset_above_band_gap_eV": 0.01, "onset_of_direct_absorption_at_10_per_μm_eV": 3.85, "direct_absorption_at_589_nm_per_μm": 0, "efficiency_of_an_ideal_solar_cell_0.5_μm_thick_by_direct_absorption_percent": 0.3}, "structure": {"cell": {"a": 5.324, "b": 12.87, "c": 19.54, "beta": 91.58}, "sites": [["Ba", "4e", 0, 0.0291, 0.25], ["Bi", "8f", 0.0023, 0.1489, 0.4615], ["Mo", "8f", 0.003, 0.2609, 0.8483], ["Mo", "8f", 0.0185, 0.4415, 0.0915], ["O", "8f", 0.1173, 0.4178, 0.3317], ["O", "8f", 0.1197, 0.1419, 0.8232], ["O", "8f", 0.1501, 0.3279, 0.049], ["O", "8f", 0.1645, 0.246, 0.5715], ["O", "8f", 0.2082, 0.307, 0.713], ["O", "8f", 0.2366, 0.149, 0.1368], ["O", "8f", 0.2351, 0.4856, 0.4641], ["O", "8f", 0.2455, 0.4578, 0.6063]], "relaxed_in": "r²SCAN", "starting_structure": "a calculated one from the Materials Project"}, "ground_state": {"method": "r²SCAN", "program": "dft", "energy_above_hull_meV_per_atom": 0, "magnetic_order": "none"}, "notes_on_the_results": {"notes": ["Every transition is moved up by 0.79 eV, which without the coupling would make the least direct gap 4.06 eV, as in HSE06. The coupling narrows r²SCAN's least direct gap by 0.26 eV, to 3.01 eV, which the shift makes 3.80 eV. It narrows r²SCAN's band gap by 0.25 eV, and the same change turns the 4.05 eV in HSE06 into 3.79 eV.", "The polarisations' onsets lie close together: their spread, from where one reaches 1 per μm to where all do, is 0.02 eV.", "Up to 11 eV, the mean ε₂, smoothed, has peaks of 6.4 at 5.7 eV and 6.5 at 8.7 eV.", "Without the coupling, by the same functional and shift, absorption would reach 1 per μm at 4.06 eV, which is 0.01 eV above its band gap of 4.05 eV; the spread between polarisations would be 0.25 eV; the index at 589 nm would be 2.29; the Abbe number would be 20.5; a film's efficiency would be 0.0%.", "The remaining notes are on the crystal's structure and ground state.", "The ground state's band edges weren't searched for again with spin–orbit coupling, so its gap with that may be too wide.", "Without spin–orbit coupling, a wide gap in r²SCAN of an oxide of Bi is typically within about 10% of the measured edge of absorption."]}, "run_times": {"this_property": ["r²SCAN single point, 2 runs (46 atoms): 12 s (24 k-points) and 15 s (54 k-points) on 16 vCPUs (AMD EPYC).", "HSE06 single point with band energies (46 atoms, 12 k-points, bands at 6 k-points): 53 s on 32 vCPUs (AMD EPYC).", "r²SCAN+SOC single point with band energies (46 atoms, 24 k-points, with a search for the band edges over many further k-points): 88 s on 16 vCPUs (AMD EPYC).", "r²SCAN+SOC single point with independent-particle optics (46 atoms, 24 k-points, 192-point k-mesh for the optics, 382 empty bands): 2.0 h on 32 vCPUs (AMD EPYC).", "r²SCAN single point with independent-particle optics, 2 runs (46 atoms, 191 empty bands): 6.5 min (24 k-points, 192-point k-mesh for the optics) and 17 min (40 k-points) on 16 vCPUs (AMD EPYC).", "Together these used 71 vCPU-hours."]}}